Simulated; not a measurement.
{"formula": "TlAgBeF4", "space_group": "P2_1/m", "property": "refractive index and optical absorption", "method": {"name": "r²SCAN by independent particles, moved to HSE06's gap, without excitons, local fields, phonons or spin–orbit coupling", "program": "dft", "known_error": "In our tests on 54 crystals with direct gaps over 1.2 eV, it missed the refractive index measured below the gap by 3% on average, while Abbe numbers were about a quarter too high, and absorption near the edge was often only half the measured."}, "notes": ["If p, d or f levels of Tl form a band edge, spin–orbit coupling mixes them, which can brighten a weak or forbidden transition, though not one that parity forbids, and can shrink the spread between polarisations.", "The onsets rest on HSE06's gap, which is too narrow in such halides, and leave out excitons, which lower a real edge and so take back part of that error. In our tests on five, that gap lay from 1.5 eV under the measured edge of absorption to 0.3 above it.", "In our tests on five halides of Tl or Pb, HSE06's gap with the coupling was 0.4 to 1.0 eV narrower than the measured one.", "Coordinates of k are in the reciprocal axes of the conventional cell.", "The remaining notes are on the crystal's structure and ground state.", "r²SCAN puts Cu's and Ag's filled d levels too high, so such a compound's gap is typically 1 to 2 eV too narrow, and can close."], "caution": "Some of these results are doubtful; see the notes after them.", "structure": {"cell": {"a": 5.026, "b": 5.463, "c": 7.399, "beta": 98.52}, "sites": [["Tl", "2e", 0.2009, 0.25, 0.1125], ["Ag", "2e", 0.8602, 0.25, 0.4396], ["Be", "2e", 0.4486, 0.25, 0.7111], ["F", "2e", 0.3392, 0.25, 0.5031], ["F", "2e", 0.7605, 0.25, 0.7394], ["F", "4f", 0.3472, 0.0178, 0.8009]], "relaxed_in": "r²SCAN", "starting_structure": "a calculated one from the Alexandria database"}, "values": {"refractive_index_at_long_wavelengths": 1.75, "electronic_permittivity": 3.06, "refractive_index_at_589_nm": 1.78, "refractive_index_at_589_nm_by_polarisation": {"at 32° from a": 1.76, "along b": 1.79, "at 24° from c": 1.8}, "birefringence_at_long_wavelengths": 0.032, "birefringence_at_589_nm": 0.037, "abbe_number": 31, "onset_of_direct_absorption_at_1_per_μm_eV": 4.38, "onset_above_band_gap_eV": 0.1, "onset_of_direct_absorption_at_10_per_μm_eV": 5.43, "direct_absorption_at_589_nm_per_μm": 0, "efficiency_of_an_ideal_solar_cell_0.5_μm_thick_by_direct_absorption_percent": 0.0}, "ground_state": {"method": "r²SCAN", "program": "dft", "energy_above_hull_meV_per_atom": 0, "magnetic_order": "none"}, "notes_on_the_results": {"notes": ["Every transition is moved up by 1.00 eV, which makes the least direct gap 4.36 eV, as in HSE06. The band gap in HSE06 is 4.28 eV, and without phonons nothing is absorbed between the two.", "The transition across r²SCAN's least direct gap, at a point near k = (0, 0.19, 0.5), is weak: its Kane energy 2|p|²/m is 0.29 eV, as a mean over polarisations. The first transition at that point whose mean Kane energy is 1 eV or more lies 1.44 eV higher.", "Some polarisation reaches 1 per μm at 4.36 eV, and at 4.61 eV all of them do, a spread of 0.24 eV. The first polarisation lies along b and the last at 26° from c, 90° apart.", "Up to 11 eV, the mean ε₂, smoothed by 0.1 eV, has peaks of 3.2 at 6.8 eV, 3.1 at 7.9 eV and 2.9 at 8.8 eV.", "Spin–orbit coupling, which is left out, narrows the least direct gap by 0.07 eV, and may move the onsets by as much."]}, "run_times": {"this_property": ["HSE06 single point with band energies (14 atoms, 30 k-points, bands at 7 k-points): 13 s on 16 vCPUs (Intel Xeon).", "r²SCAN single point with independent-particle optics (14 atoms, 90 k-points, 45-point k-mesh for the optics, 106 bands, k·p interpolation between the k-points): 51 s on 4 vCPUs (Intel Xeon).", "r²SCAN single point with independent-particle optics (14 atoms, 90 k-points, 1 k-point for the optics, 23 empty bands): 20 s on 4 vCPUs (Intel Xeon).", "Together these used 8.2 vCPU-minutes."]}}